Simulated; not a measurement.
{"title": "Diffusion of Re through Ti₅Si₃, by Ti vacancies", "series": ["Guests in Ti₅Si₃, on the Ti site", "Re in silicides, on a metal's site"], "method": "Plane-wave PAW DFT in our DFT code, in a neutral periodic cell of the ideal crystal, of fixed size, at 0 K, with no zero-point energy or spin–orbit coupling. The learned potential PET-OMat-S 1.0 proposed starting structures, and gives none of the values. r²SCAN relaxed them with quicker settings: a 2×2×2 k-mesh, a smearing of 0.2 eV, coarser grids, larger cores for a host's late metals, and plane waves that fade out around 390 eV. r²SCAN's energies are single points at those structures, on a 5×5×5 mesh (interpolated from a coarser one) with that cutoff at 450 eV and a search for lower electronic and magnetic states, and are extrapolated from a smearing of 0.1 eV to none. PBEsol, RPBE and optB86b-vdW gave single points on the coarse mesh, with spin only where r²SCAN has moments and with those structures stretched to each one's own lattice, and take r²SCAN's correction for the mesh. As a second code, VASP repeated r²SCAN's single points on the coarse mesh, at 600 eV and with its own PAW datasets, and takes the same correction. It's left out where its run seems to have lost the guest's moment, or didn't converge.", "search": "The potential found 20 forms and tried 122 paths between them. r²SCAN then made 16 relaxations, screened the saddles that could matter by single points, and made 6 climbing-image elastic bands, from bent starts. No saddle's vibrations were calculated. The search allows one vacancy, within 5.7 Å of the guest, and at most one host atom on a wrong site, so it leaves out clusters of vacancies. This is diffusion through the perfect lattice, while in a real film grain boundaries are often much faster.", "definitions": "The migration barrier is the highest saddle of the lowest path found on which the guest can travel without end, over the defect's lowest form. The pair has to travel as a whole, so the vacancy must also get round the guest, or leave it and come back. A binding energy is positive where the two attract. The activation energies are the highest saddle over the lone guest on its site, with and without the cost of making the vacancy, and hold at low temperature while few guests are paired. But where a vacancy costs less than the binding energy, most guests on these sites are paired in equilibrium, so the one with equilibrium vacancies counts from the pair, and equals the migration barrier. Clusters aren't allowed for. A guest that prefers another sort of site has to pay that difference too. A removed host atom goes to a reservoir at either of two limits. Each is where the host meets that pure element (hexagonal close-packed Ti; diamond-cubic Si) or, if that comes first, where the other element's vacancies cost nothing. Each method has its own limits, which are named as in r²SCAN. These are outer bounds, which ignore antisites, the host's other compounds and any that the guest would form. A relaxation volume is by how much the defect would swell the crystal at a fixed shape (which the bulk modulus also assumes), and directions are on the conventional cell's three axes.", "known_errors": "Against measurements, the main method's activation energies with equilibrium vacancies, taken at a pure element's chemical potential or midway between the two and not at these records' narrower limits, were 51% off on average (2.25 eV, and at worst 101% too high, for Mo in MoSi₂) for 10 cases in TiC, ZrC, NbC, NiAl, MoSi₂, TiSi₂, CoSi₂ and TiN, and 9 were too high. That misses our mark for the values. The other functionals erred alike. The cell's size and the search's limits explain a part. The rest, which wasn't tested, is probably that real samples are off stoichiometry, and diffuse by clusters of defects or along boundaries. So diffusion in a real film may be many decades faster. The barrier wasn't checked apart from the other terms. In tests, a final mesh 1.6 times as dense moved 9 barriers by 0.01 eV on average (0.4% of their size, and 0.03 eV at most), and 21 vacancies' formation energies by 0.03 eV on average (1.4% of their size, and 0.13 eV at most). Cells of twice the size moved 14 barriers by 0.09 eV on average (3.0% of their size, and 0.39 eV at most), and 12 vacancies' formation energies by 0.07 eV on average (2.3% of their size, and 0.29 eV at most). VASP in our DFT code's place moved 7 barriers by 0.01 eV on average (0.3% of their size, and 0.02 eV at most), and 4 vacancies' formation energies by 0.01 eV on average (0.3% of their size, and 0.02 eV at most). The search can miss a lower path or form. Of 53 routes that a test searched again, twice as hard and with other potentials, 4 ended with a saddle or a resting form over 0.1 eV lower, and 2 with one that much higher, by up to 23% of the barrier. Binding energies are less sure in proportion. The denser mesh moved 7 of them by 0.03 eV on average (9% of their size, and 0.06 eV at most), and the larger cells moved 10 by 0.04 eV (10%, and 0.14 eV at most).", "host": {"name": "Ti₅Si₃", "structure": "Mn₅Si₃ type", "space_group": "P6_3/mcm (193)", "r²SCAN lattice constants, Å": [7.444, 7.444, 5.113], "r²SCAN bulk modulus, GPa": 148, "supercell": "144 sites, at least 12.89 Å from their images", "formation energy, eV per atom": {"r²SCAN": -0.81, "PBEsol": -0.84, "RPBE": -0.75, "optB86b-vdW": -0.78, "r²SCAN in VASP": -0.81}, "r²SCAN chemical potentials, in eV from the pure elements'": {"Ti-rich": {"Ti": 0.0, "Si": -2.17}, "Si-rich": {"Ti": -1.3, "Si": 0.0}}}, "values": {"migration barrier, eV": {"r²SCAN": 3.53, "PBEsol": 3.3, "RPBE": 3.14, "optB86b-vdW": 3.18}, "vacancy's formation energy, eV": {"against pure Ti": {"r²SCAN": 2.87, "PBEsol": 3.0, "RPBE": 2.67, "optB86b-vdW": 2.83, "r²SCAN in VASP": 2.86}, "Ti-rich": {"r²SCAN": 2.87, "PBEsol": 3.0, "RPBE": 2.67, "optB86b-vdW": 2.83}, "Si-rich": {"r²SCAN": 1.56, "PBEsol": 1.66, "RPBE": 1.47, "optB86b-vdW": 1.58}}, "activation energy with equilibrium vacancies, eV": {"Ti-rich": {"r²SCAN": 6.36, "PBEsol": 6.27, "RPBE": 5.78, "optB86b-vdW": 5.98}, "Si-rich": {"r²SCAN": 5.06, "PBEsol": 4.93, "RPBE": 4.58, "optB86b-vdW": 4.73}}, "binding energy of the lowest pair, eV": {"r²SCAN": 0.03, "PBEsol": 0.03, "RPBE": 0.04, "optB86b-vdW": 0.03}, "activation energy at a fixed concentration of vacancies, eV": {"r²SCAN": 3.5, "PBEsol": 3.27, "RPBE": 3.11, "optB86b-vdW": 3.15}, "the path's highest hop that moves the guest": {"in which": "the guest moves 2.41 Å", "its top over the lowest pair, eV": {"r²SCAN": 3.53, "PBEsol": 3.3, "RPBE": 3.14, "optB86b-vdW": 3.18}}, "directions": "That barrier is for travel along [0 0 1] or any equivalent. A vacancy that goes further than 5.7 Å from the guest wasn't tried, and might open more directions at that barrier.", "migration barrier in all three dimensions (an upper bound), eV": {"r²SCAN": 4.44, "PBEsol": 4.31, "RPBE": 3.98, "optB86b-vdW": 4.12}, "agreement": "r²SCAN, PBEsol, RPBE and optB86b-vdW put the migration barrier from 3.14 to 3.53 eV, a spread of 11% of r²SCAN's value."}, "rates": {"about": "Each is log₁₀ of a rate in s⁻¹, as ν exp(−E/kT) with that functional's energy. ν is 3.9 THz, the frequency in a sine-shaped well of the limiting hop's r²SCAN height, length and mass. That leaves out the entropy and the number of equivalent hops, which can add two or more decades, and an error of 0.1 eV is 0.75 decades at 400 °C.", "one pair's passages over the highest saddle": {"100 °C": {"r²SCAN": -35.1, "PBEsol": -32.0, "RPBE": -29.8, "optB86b-vdW": -30.4}, "400 °C": {"r²SCAN": -13.9, "PBEsol": -12.1, "RPBE": -10.9, "optB86b-vdW": -11.2}, "800 °C": {"r²SCAN": -4.0, "PBEsol": -2.9, "RPBE": -2.2, "optB86b-vdW": -2.3}}}, "the lowest form, in r²SCAN": {"form": "The guest is on a site of Ti, 0.01 Å from its centre. Empty site: Ti (5.0 Å from the guest).", "guest's nearest atoms' distances, Å": {"Ti": [2.54, 2.55, 3.11, 3.11, 3.11, 3.13, 3.13, 3.14], "Si": [2.57, 2.58, 2.58, 2.58, 2.59, 2.6]}, "guest's moment, μB": 0.0, "relaxation volume, Å³": -10.0, "atoms around the guest (x y z from it, Å)": "Ti 0.01 -0.02 2.54; Ti 0.01 -0.02 -2.55; Si 0.79 2.13 1.21; Si 1.47 -1.76 1.17; Si -0.79 2.13 -1.22; Si -2.25 -0.40 1.21; Si -1.46 -1.76 -1.22; Si 2.24 -0.43 -1.25; Ti 2.78 0.53 1.27; Ti -1.87 2.13 1.28; Ti 1.87 2.12 -1.30; Ti -0.92 -2.70 1.28; Ti -2.80 0.54 -1.29; Ti 0.91 -2.71 -1.29"}, "the highest saddle, in r²SCAN": {"on a hop in which": "the guest moves 2.41 Å", "guest's nearest atoms' distances, Å": {"Si": [2.4, 2.4, 2.4], "Ti": [2.83, 2.84, 2.84]}, "guest's moment, μB": 0.05, "relaxation volume, Å³": -6.6, "atoms around the guest (x y z from it, Å)": "Si -0.80 2.26 0.01; Si 2.36 -0.45 -0.01; Si -1.56 -1.82 -0.01; Ti 1.87 2.13 -0.01; Ti -2.78 0.55 0.01; Ti 0.91 -2.69 0.00; Si 0.79 2.16 2.51; Si -2.27 -0.41 -2.51; Si 1.48 -1.77 -2.51; Si 0.79 2.17 -2.52; Si 1.48 -1.77 2.52; Si -2.28 -0.40 2.52"}, "path": {"about": "Energies here are r²SCAN's with the quicker settings, over form A, which is the lowest with the final ones. These hops can be repeated without end, and each round advances the guest by 2.56 Å along [0 0 1] on average.", "forms": {"A": {"energy, eV": 0.0, "form": "The guest is on a site of Ti, 0.01 Å from its centre. Empty site: Ti (5.0 Å from the guest)."}, "B": {"energy, eV": -0.02, "form": "The guest is on a site of Ti, 0.04 Å from its centre. Empty site: Ti (5.1 Å from the guest)."}, "C": {"energy, eV": 0.77, "form": "The guest is on a site of Ti, 0.02 Å from its centre. Empty site: Ti (4.8 Å from the guest)."}, "D": {"energy, eV": -0.02, "form": "The guest is on a site of Ti, 0.03 Å from its centre. Empty site: Ti (4.3 Å from the guest)."}, "E": {"energy, eV": 0.09, "form": "The guest is on a site of Ti, 0.08 Å from its centre. Empty site: Ti (2.5 Å from the guest)."}}, "hops": [{"from": "B", "to": "C", "in which": "an atom of Ti moves 3.11 Å", "top, eV": 3.14}, {"from": "C", "to": "A", "in which": "an atom of Ti moves 3.07 Å", "top, eV": 3.07}, {"from": "A", "to": "D", "in which": "an atom of Ti moves 2.28 Å", "top, eV": 1.6}, {"from": "D", "to": "A", "in which": "an atom of Ti moves 2.28 Å", "top, eV": 1.6}, {"from": "A", "to": "C", "in which": "an atom of Ti moves 3.07 Å", "top, eV": 3.07}, {"from": "C", "to": "B", "in which": "an atom of Ti moves 3.11 Å", "top, eV": 3.14}, {"from": "B", "to": "E", "in which": "an atom of Ti moves 2.33 Å", "top, eV": 1.84}, {"from": "E", "to": "E", "in which": "the guest moves 2.41 Å", "top, eV": 3.5}, {"from": "E", "to": "B", "in which": "an atom of Ti moves 2.33 Å", "top, eV": 1.84}]}, "run_times": ["r²SCAN relaxation of the perfect supercell, in our DFT code (144 atoms): 132 s on 16 vCPUs (AMD EPYC).", "r²SCAN single points at the full cutoff, on the fine mesh with a search for lower electronic states, and on the coarse mesh, in our DFT code, 2 runs (143 to 144 atoms): 1,451 to 4,304 s each on 32 vCPUs (AMD EPYC).", "single points in PBEsol, RPBE, optB86b-vdW, in our DFT code, 2 runs (143 to 144 atoms): 262 to 1,807 s each on 8 vCPUs (AMD EPYC).", "relaxations of a reference crystal or molecule in each functional, in our DFT code, 8 runs (2 to 16 atoms): 6 to 35 s each on 8 vCPUs (AMD EPYC).", "a search for forms and paths with the learned potential PET-OMat-S 1.0, which only proposes structures (143 atoms): 1,128 s on 8 vCPUs (AMD EPYC).", "a stretch of the search for the lowest path, which is many r²SCAN relaxations and elastic bands, in our DFT code (143 atoms): 698 s on one H100.", "r²SCAN single points at the full cutoff, on the fine mesh with a search for lower electronic states, and on the coarse mesh, in our DFT code, 5 runs (143 to 144 atoms): 114 to 249 s each on one H100.", "single points in PBEsol, RPBE, optB86b-vdW, in our DFT code, 2 runs (143 to 144 atoms): 50 to 163 s each on one H100.", "a search for single sites' forms with the learned potential PET-OMat-S 1.0, which only proposes structures, 2 runs (143 to 144 atoms): 142 to 348 s each on 4 vCPUs (AMD EPYC, Intel Xeon).", "r²SCAN relaxations of one site, in our DFT code, 2 runs (143 to 144 atoms): 534 to 1,267 s each on 8 vCPUs (AMD EPYC)."]}